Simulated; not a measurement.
{"formula": "PtAuSb", "space_group": "C2/m", "property": "band gap", "method": {"name": "HSE06, without phonons or spin–orbit coupling, but for the values that name the coupling", "program": "dft", "known_error": "In our tests HSE06 closed several narrow gaps, of up to 0.3 eV, and an optical one of 0.75 eV. A zero can also be false where the real crystal has a lower symmetry."}, "values": {"band_gap_eV": 0.0, "band_gap_with_spin_orbit_eV": 0.0}, "structure": {"cell": {"a": 11.326, "b": 3.86, "c": 5.809, "beta": 108.18}, "sites": [["Pt", "4i", 0.2412, 0, 0.3074], ["Au", "4i", 0.4432, 0, 0.734], ["Sb", "4i", 0.1333, 0, 0.828]], "relaxed_in": "r²SCAN", "starting_structure": "a calculated one from the Alexandria database"}, "ground_state": {"method": "r²SCAN", "program": "dft", "energy_above_hull_meV_per_atom": 112, "band_gap_eV": 0.0, "band_gap_with_spin_orbit_eV": 0.0, "magnetic_order": "none"}, "notes_on_the_results": {"notes": ["When HSE06 is made self-consistent with spin–orbit coupling, there is still no gap."]}, "run_times": {"this_property": ["HSE06 single point with band energies (6 atoms, 135 k-points, bands at 9 k-points): 18 s on 16 vCPUs (AMD EPYC).", "r²SCAN+SOC single point with band energies (6 atoms, 225 k-points, with a search for the band edges over many further k-points): 8 s on 16 vCPUs (AMD EPYC).", "HSE06+SOC single point with band energies (6 atoms, 135 k-points, bands at 4 k-points): 2.1 min on 16 vCPUs (AMD EPYC).", "Together these used 41 vCPU-minutes."]}}